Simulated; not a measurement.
{"formula": "Tl3BS3", "space_group": "P2_1/m", "property": "band gap under pressure", "method": {"name": "r²SCAN, from cells of slightly less and more volume with the shape and atoms relaxed, at 0 K", "program": "dft", "known_error": "In our tests of r²SCAN on nine mostly stiff crystals without moments, the gap's dE/d ln V was on average 1.0 eV from the measured one and its dE/dP 7 meV per GPa, though a soft crystal's error per GPa can be many times that."}, "notes": ["The slopes leave out spin–orbit coupling, which can change them.", "The remaining notes are on the crystal's structure and ground state.", "The gap in r²SCAN is typically 20 to 30% too narrow, by our tests.", "With spin–orbit coupling a gap in r²SCAN is usually too narrow, so it needn't be nearer the real one than the gap without."], "structure": {"cell": {"a": 5.581, "b": 9.807, "c": 6.716, "beta": 97.71}, "sites": [["Tl", "2e", 0.1675, 0.25, 0.0168], ["Tl", "4f", 0.2772, 0.5517, 0.6728], ["B", "2e", 0.6102, 0.25, 0.7393], ["S", "2e", 0.3252, 0.25, 0.5713], ["S", "4f", 0.2497, 0.5881, 0.178]], "relaxed_in": "r²SCAN", "starting_structure": "a measured one from the Crystallography Open Database"}, "values": {"gap_slope_with_pressure_meV_per_GPa": -200, "gap_slope_with_log_volume_eV": 3.3, "least_direct_gap_slope_with_log_volume_eV": 2.8, "hydrostatic_bulk_modulus_GPa": 16.5}, "ground_state": {"method": "r²SCAN", "program": "dft", "energy_above_hull_meV_per_atom": 0, "band_gap_eV": 1.51, "band_gap_with_spin_orbit_eV": 1.38, "magnetic_order": "none"}, "notes_on_the_results": {"notes": ["With 2% less and more volume (steps of 0.02 in ln V), and the shape and atoms relaxed, the pressure changes by +0.36 and −0.30 GPa, which is a bulk modulus of 16.5 GPa. Each 1% of volume changes a by 0.60%, b by 0.21% and c by 0.19%, and the angles too.", "The r²SCAN gap changes by −70 meV when squeezed and by +62 meV when stretched, so dE/d ln V is 3.30 eV and dE/dP is −200.0 meV per GPa.", "The least direct gap changes by −58 meV when squeezed and by +53 meV when stretched, so its dE/d ln V is 2.80 eV and its dE/dP is −169.8 meV per GPa."]}, "run_times": {"this_property": ["r²SCAN relaxation in a fixed cell, 9 runs (14 atoms, 120 k-points): from 9 s (1 step) to 25 s (5 steps) on 16 vCPUs (AMD EPYC), summing to 2.5 min.", "r²SCAN single point with band energies, 3 runs (14 atoms, 36 k-points): from 12 s (bands at 39 k-points) to 17 s (bands at 53 k-points) on 16 vCPUs (AMD EPYC), summing to 44 s.", "Together these used 52 vCPU-minutes."]}}